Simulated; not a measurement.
{"formula": "NiO2", "space_group": "P-3m1", "property": "core-level shift in X-ray photoemission", "of": {"line": "Ni 2p", "reference": "NiAl, in space group 221"}, "method": {"name": "r²SCAN without a U or spin–orbit coupling, with a core electron taken out of one atom in a supercell of 54 atoms, and the valence electrons relaxed (ΔSCF). Our own script subtracts the reference crystal's result", "program": "VASP 6.6.1, with our DFT code and pydefect 0.10.1 for a charged supercell's images", "known_error": "In our tests on 16 lines of oxides with a gap, 11 shifts were 0.4 to 1.5 eV above the measured ones, by 1.1 on average, and the others, which were Ti's and those of the narrow-gap Bi₂O₂Se, were up to 0.8 below them."}, "notes": ["The hole leaves the supercell charged. The screening part includes a correction of +0.22 eV for its periodic images, with the electrons' permittivity of 4.4 to 13.5 that our DFT code gives in r²SCAN.", "Counted from the valence band's top, as the known error's measurements of such crystals are too, a shift tells as much of that top as of the atom's charge. Counted from the Fermi level, as most spectra are, the line would lie higher by up to that top's real distance from the conduction band. The top is r²SCAN's, whose error differs between kinds of state, so a small shift between two crystals with unlike tops may be the functional's.", "A positive shift is a higher binding energy than the reference's. The initial-state part is from the level's depth in the ground state, and the screening part is positive where the hole is screened less well than in the reference. Satellites, vibrations and surfaces are left out.", "The level's depth is from the crystal's own cell, and the screening part from two runs of the supercell with the same settings, with the hole and without. There the hole's atom is a species of its own, and the others may have softer PAW files.", "The reference was calculated at its measured structure.", "The remaining notes are on the crystal's structure and ground state.", "In a compound of low-spin Fe, Co or Ni without moments, the gap in r²SCAN+U+rVV10 can be too wide as well as too narrow."], "values": {"binding_energy_from_the_valence_band_top_eV": 854.54, "binding_energy_shift_eV": 1.74, "initial_state_part_eV": 1.2, "screening_part_eV": 0.53, "counted_from": "the valence band's top", "reference_counted_from": "the Fermi level"}, "structure": {"cell": {"a": 2.77, "c": 4.35}, "sites": [["Ni", "1a", 0, 0, 0], ["O", "2d", "1/3", "2/3", 0.2171]], "relaxed_in": "r²SCAN+U+rVV10 (U = 2.4 eV on Ni)", "starting_structure": "a calculated one from the Materials Project"}, "ground_state": {"method": "r²SCAN+U+rVV10", "program": "our DFT code", "energy_above_hull_meV_per_atom": 156, "magnetic_order": "none"}, "run_times": {"this_property": ["Our DFT code, r²SCAN DFPT permittivity and Born charges with their ground state (3 atoms, 756 k-points, 756-point k-mesh for the density and further k-points of its own for the field's response): 16 s on 4 vCPUs (AMD EPYC).", "pydefect, image-charge correction: 1 s on 4 vCPUs (AMD EPYC).", "Its runs, timed or not, include those on its reference."]}}